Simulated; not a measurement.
{"formula": "CuRhTeO6", "space_group": "C2/c", "property": "electric field gradients and quadrupole couplings", "method": {"name": "r²SCAN+U (U = 3 eV on Cu)", "program": "dft", "known_error": "In our tests on 74 crystals, none a known magnet or with a U, 83 quadrupole couplings lay typically 10% from the measured ones, but small ones can be far off, and in four salts with nearly degenerate d orbitals Fe's Mössbauer splittings were mostly 1.6 to 3 times too large."}, "notes": ["The gradients are for atoms at rest. Vzz is the tensor's principal value of largest size. A coupling is the size of eQVzz/h, for the isotope's tabulated quadrupole moment Q (Stone, IAEA, INDC(NDS)-0833, 2021). A site's number counts its element's sites in the structure's order.", "Spin–orbit coupling is left out, which can move the gradients at and beside Te. In our tests it moved some heavy elements' by next to nothing, and Bi's in Bi₂Se₃ by over half.", "The gradients are those of the magnetic state, whose order, uneven filling of the orbitals or slight distortion can give a site a gradient or an asymmetry that the structure's symmetry forbids. Where it makes a site's atoms differ, the largest is given. An NQR line leaves out the hyperfine field of that order, which would split it.", "The remaining notes are on the crystal's structure and ground state.", "The magnetic orders were compared without spin–orbit coupling, which is strong on Rh, and can change which is lowest.", "r²SCAN+U can choose the wrong magnetic order, or give one to a crystal that really has none.", "With a U, an order of the d orbitals can distort a crystal far more than it really does."], "caution": "Some of these results are doubtful; see the notes after them.", "values": {"sites": {"Cu": {"Vzz_1e21_V_per_m2": -21.3, "asymmetry": 0.35, "Vzz_axis": "at 90° to its shortest bond (to O)", "isotope": "63Cu", "quadrupole_coupling_size_MHz": 113, "highest_NQR_line_MHz": 57.8}, "Rh": {"Vzz_1e21_V_per_m2": 7.66, "asymmetry": 0.15}, "Te": {"Vzz_1e21_V_per_m2": 6.56, "asymmetry": 0.6}, "O1": {"Vzz_1e21_V_per_m2": -10.8, "asymmetry": 0.51, "isotope": "17O", "quadrupole_coupling_size_MHz": 6.66, "highest_NQR_line_MHz": 1.91}, "O2": {"Vzz_1e21_V_per_m2": -12.7, "asymmetry": 0.45, "isotope": "17O", "quadrupole_coupling_size_MHz": 7.86, "highest_NQR_line_MHz": 2.27}, "O3": {"Vzz_1e21_V_per_m2": -11.6, "asymmetry": 0.46, "isotope": "17O", "quadrupole_coupling_size_MHz": 7.21, "highest_NQR_line_MHz": 2.08}}}, "structure": {"cell": {"a": 5.243, "b": 8.639, "c": 8.883, "beta": 95.62}, "sites": [["Cu", "4a", 0, 0, 0], ["Rh", "4e", 0, 0.3296, 0.25], ["Te", "4e", 0, 0.666, 0.25], ["O", "8f", 0.1302, 0.4991, 0.1341], ["O", "8f", 0.1573, 0.1778, 0.6311], ["O", "8f", 0.1666, 0.169, 0.1295]], "relaxed_in": "r²SCAN+U (U = 3 eV on Cu)", "starting_structure": "a calculated one from the Alexandria database"}, "ground_state": {"method": "r²SCAN+U", "program": "dft", "energy_above_hull_meV_per_atom": 79, "magnetic_order": "ferromagnetic", "kind_of_order_is_decided_in_this_method": false}, "notes_on_the_results": {"notes": ["By Löwdin's projections, Cu's d orbitals hold 9.22 electrons, and dxy + dx²−y² − (dxz + dyz)/2 − dz² is −0.68, with z along the axis of Vzz. These counts move charge from anions to cations, so they compare only between sites with like neighbours, and to about 0.03 electron. A positive imbalance makes Vzz more positive, but uneven p orbitals, which aren't counted, often outweigh it.", "At Rh, Te, O1, O2 and O3, a coarser mesh of k-points may change the gradient by up to a quarter, or by 0.04 × 10²¹ V/m² where it is small.", "The remaining notes are on the crystal's structure and ground state.", "The crystal's relaxation began in space group P-31c with 18 atoms in the primitive cell, and didn't keep that symmetry.", "The magnetic order is undecided, since the lowest states are too close to rank with confidence.", "The electrons with a U may settle in several states, and this is the lowest that a search found in this cell.", "The crystal comes out as a metal with its U, which suits insulators: a U favours moments, and an order of charges or orbitals that would open a gap can be missed."]}, "run_times": {"this_property": ["r²SCAN+U single point with electric field gradients, 2 runs (18 atoms, spin-polarised): 88 s (500 k-points) and 2.0 min (960 k-points) on 16 vCPUs (AMD EPYC).", "r²SCAN+U single point (18 atoms, 768 k-points, spin-polarised): 2.1 min on 16 vCPUs (AMD EPYC).", "Together these used 90 vCPU-minutes."]}}